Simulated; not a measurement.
{"formula": "K3Ta2AsSe11", "space_group": "Cc", "property": "the gap and the moments in a hybrid functional", "method": {"name": "a hybrid functional, starting from the crystal as relaxed in r²SCAN+rVV10", "program": "dft", "settings": {"hybrid": "PBE0"}, "run_in": "PBE0", "as_run": ["The DFT code calculated the crystal as relaxed in r²SCAN+rVV10, with no atom moved, in PBE0, which has 25% exact exchange at every range, with the rest of exchange and correlation from PBE."], "in_general": "Bands and any moments are made self-consistent in the hybrid from the ground state's magnetic order, with atoms held and without spin–orbit coupling. The less a crystal screens, the more exact exchange it needs. In our tests against 125 nonmagnetic solids' measured gaps, HSE06 was mostly nearer where PBE0 gave under 5 eV, which averaged 0.5 too wide. PBE0 was nearer above. Beyond 6.5 eV both fell short. The DFT code gives the levels and the moments, and our own scripts find the band edges among them."}, "notes": ["The DFT code calculated the crystal as relaxed in r²SCAN+rVV10, with no atom moved, in PBE0, which has 25% exact exchange at every range, with the rest of exchange and correlation from PBE."], "structure": {"cell": {"a": 14.902, "b": 12.882, "c": 9.946, "beta": 100.61}, "sites": [["K", "4a", 0, 0.0674, 0], ["K", "4a", 0.1174, 0.417, 0.7547], ["K", "4a", 0.2431, 0.0751, 0.6626], ["Ta", "4a", 0.1988, 0.2286, 0.2728], ["Ta", "4a", 0.3832, 0.2921, 0.0878], ["As", "4a", 0.4604, 0.1495, 0.8173], ["Se", "4a", 0.0372, 0.1703, 0.6742], ["Se", "4a", 0.087, 0.3117, 0.0724], ["Se", "4a", 0.1174, 0.3497, 0.4268], ["Se", "4a", 0.1271, 0.076, 0.3299], ["Se", "4a", 0.2031, 0.2019, 0.0127], ["Se", "4a", 0.2986, 0.4656, 0.0264], ["Se", "4a", 0.3078, 0.4062, 0.2521], ["Se", "4a", 0.332, 0.248, 0.4838], ["Se", "4a", 0.3683, 0.1554, 0.2945], ["Se", "4a", 0.3915, 0.3159, 0.8284], ["Se", "4a", 0.395, 0.0922, 0.0123]], "relaxed_in": "r²SCAN+rVV10", "starting_structure": "a measured one from the Crystallography Open Database"}, "values": {"band_gap_by_PBE0_in_eV": 2.63}, "notes_on_the_results": {"notes": ["Band gap (PBE0): 2.63 eV, indirect, from a point near k = (0.44, 0, 0.27) to a point near k = (0.85, 0, −0.58). At their nearest, the two edges' k-points lie 0.21 Å⁻¹ apart. The least direct gap is 2.69 eV, at a point near k = (0.73, 0.07, −0.58). r²SCAN+rVV10's own gap is 1.45 eV, from a point near k = (0, 0.65, 0) to a point near k = (0.85, 0, −0.58), and its least direct gap is 1.50 eV. Here k is in the reciprocal axes of the conventional cell."]}, "run_times": {"this_calculation": ["PBE0 single point with band energies (34 atoms, 9 k-points, bands at 8 k-points): 3.1 min on 32 vCPUs (AMD EPYC)."]}}